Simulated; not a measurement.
{"formula": "AgCu4(AsO4)3", "space_group": "C2/c", "property": "phonon spectrum", "method": {"name": "harmonic phonons by finite displacements in r²SCAN", "program": "The DFT code for the forces and phonopy 4.13 for the interpolation, with our own scripts for the force constants and sums", "known_error": "In our tests of r²SCAN on magnetic insulators, mostly with a U, the highest optical frequency at Γ, without any longitudinal shift, was typically 1% from the measured one and at worst 35% (17 crystals), and the entropy, which lacks the spins' part, up to 22% too low (4)."}, "notes": ["The force constants are from frozen waves at 6 distinct wavevectors, on a superlattice that is at least 14 Å across.", "The LO–TO splitting is from Born charges and ε∞ found by perturbation theory with PBEsol+U, on the crystal as relaxed in PBEsol+U, with a U of 7 eV on Cu, so the longitudinal modes and the highest frequency are less sure than the rest.", "The optical frequencies at Γ are without the shift of the longitudinal modes.", "The sums over the modes are given whether or not the crystal survives to each temperature, and leave out anharmonicity, thermal expansion and the spins' part.", "An instability between the calculated wavevectors could be missed, as could a weak one to a uniform strain.", "The Debye temperature is that of a Debye spectrum with the same mean frequency, and can lie far from the usual one, which rests on the sound waves.", "The dispersion's lines are in the reciprocal axes of the conventional cell, and run from Γ up to the wave that doubles the primitive cell. A point with * is interpolated, which is least sure for the lowest branches, and can make a real mode imaginary. At ζ = 0 the longitudinal modes have their shift for that direction. Only the lowest and the highest modes are listed, and … stands for the rest.", "Wavevectors q are in the reciprocal axes of the conventional cell.", "The remaining notes are on the crystal's structure and ground state.", "r²SCAN can choose the wrong magnetic order, or give one to a crystal that really has none."], "caution": "The crystal's structure or ground state is in some doubt; see the notes after the results.", "structure": {"cell": {"a": 12.092, "b": 12.411, "c": 7.36, "beta": 118.47}, "sites": [["Ag", "4e", 0, 0.0111, 0.25], ["Cu", "4e", 0, 0.4949, 0.25], ["Cu", "4e", 0, 0.7351, 0.25], ["Cu", "8f", 0.221, 0.1569, 0.6391], ["As", "4e", 0, 0.2756, 0.25], ["As", "8f", 0.2276, 0.1188, 0.1198], ["O", "8f", 0.0446, 0.202, 0.4649], ["O", "8f", 0.1034, 0.3767, 0.2596], ["O", "8f", 0.1171, 0.3886, 0.8249], ["O", "8f", 0.145, 0.1682, 0.8769], ["O", "8f", 0.1692, 0.005, 0.6185], ["O", "8f", 0.2218, 0.1936, 0.3064]], "relaxed_in": "r²SCAN", "starting_structure": "a measured one from the Crystallography Open Database"}, "values": {"has_imaginary_modes": false, "highest_frequency_cm-1": 876, "optical_frequencies_at_gamma_cm-1": [50, 54, 62, 65, 77, 78, 79, 80, 87, 89, 96, 96, 99, 101, 102, 104, 106, 114, 122, 124, 128, 130, 132, 148, 148, 149, 150, 154, 162, 166, 167, 168, 177, 180, 183, 183, 193, 193, 194, 200, 212, 216, 223, 226, 233, 234, 236, 242, 243, 251, 253, 261, 267, 272, 276, 286, 288, 293, 300, 304, 305, 309, 320, 340, 344, 352, 353, 354, 357, 377, 379, 388, 400, 403, 406, 421, 422, 426, 433, 443, 445, 458, 461, 473, 485, 497, 500, 543, 549, 565, 571, 621, 626, 685, 686, 732, 737, 777, 779, 780, 785, 786, 786, 793, 797, 800, 807, 812, 813, 816, 822, 826, 826, 834, 847, 855, 856], "highest_longitudinal_frequency_at_gamma_cm-1": 863, "frequencies_at_zone_boundary_cm-1": {"q = (1/2, 1/2, 0)": [36, 51, 52, 56, 61, 64, 66, 72, 73, 76, 79, 83, 87, 90, 97, 101, 107, 109, 113, 114, 118, 121, 125, 126, 134, 134, 140, 144, 148, 154, 156, 161, 162, 164, 168, 172, 174, 182, 182, 191, 192, 196, 199, 204, 211, 217, 222, 228, 240, 248, 248, 253, 253, 261, 263, 269, 270, 278, 283, 285, 298, 299, 302, 306, 316, 325, 331, 336, 349, 356, 359, 361, 377, 382, 387, 393, 404, 409, 421, 421, 430, 433, 447, 454, 466, 468, 470, 477, 500, 501, 545, 550, 568, 570, 627, 628, 686, 688, 742, 752, 774, 778, 780, 783, 787, 788, 798, 800, 807, 813, 815, 819, 822, 824, 824, 826, 846, 846, 850, 858], "q = (1, 0, 0)": [37, 42, 50, 54, 61, 66, 70, 71, 72, 73, 80, 82, 88, 90, 96, 96, 98, 101, 108, 111, 114, 118, 118, 126, 133, 141, 146, 151, 155, 157, 159, 167, 169, 171, 172, 181, 183, 186, 187, 194, 200, 204, 205, 206, 206, 214, 215, 220, 232, 236, 238, 240, 244, 250, 266, 269, 271, 279, 280, 280, 293, 301, 301, 312, 326, 329, 330, 340, 355, 360, 360, 362, 374, 379, 389, 390, 407, 407, 413, 415, 430, 435, 442, 457, 466, 468, 474, 478, 498, 500, 544, 555, 569, 570, 630, 631, 685, 688, 736, 745, 777, 779, 781, 785, 790, 792, 794, 800, 804, 809, 813, 817, 818, 821, 832, 839, 843, 845, 849, 855], "q = (0, 0, 1/2)": [46, 46, 52, 52, 63, 63, 72, 72, 76, 76, 88, 88, 89, 89, 97, 97, 103, 103, 112, 112, 123, 123, 126, 126, 134, 134, 140, 140, 152, 152, 158, 158, 166, 166, 172, 172, 180, 180, 190, 190, 198, 198, 202, 202, 218, 218, 227, 227, 238, 238, 250, 250, 260, 260, 264, 264, 280, 280, 286, 286, 293, 293, 306, 306, 318, 318, 330, 330, 353, 353, 362, 362, 386, 386, 398, 398, 409, 409, 423, 423, 428, 428, 441, 441, 452, 452, 484, 484, 498, 498, 546, 546, 569, 569, 623, 623, 686, 686, 738, 738, 778, 778, 783, 783, 789, 789, 798, 798, 806, 806, 814, 814, 819, 819, 825, 825, 841, 841, 875, 875], "q = (1, 0, 1/2)": [48, 48, 62, 62, 63, 63, 76, 76, 78, 78, 87, 87, 95, 95, 102, 102, 105, 105, 107, 107, 114, 114, 126, 126, 146, 146, 150, 150, 157, 157, 157, 157, 161, 161, 176, 176, 182, 182, 189, 189, 197, 197, 201, 201, 211, 211, 219, 219, 234, 234, 236, 236, 256, 256, 269, 269, 274, 274, 295, 295, 298, 298, 304, 304, 316, 316, 337, 337, 354, 354, 360, 360, 375, 375, 392, 392, 411, 411, 418, 418, 434, 434, 440, 440, 470, 470, 476, 476, 503, 503, 547, 547, 570, 570, 628, 628, 686, 686, 745, 745, 774, 774, 780, 780, 793, 793, 799, 799, 803, 803, 812, 812, 821, 821, 827, 827, 835, 835, 869, 869], "q = (1/2, 1/2, 1/2)": [49, 50, 53, 58, 59, 62, 68, 71, 74, 77, 80, 83, 89, 89, 94, 100, 108, 108, 116, 116, 121, 122, 127, 130, 136, 137, 143, 147, 152, 153, 158, 163, 164, 166, 167, 174, 177, 182, 186, 186, 190, 200, 204, 208, 210, 221, 226, 228, 233, 240, 241, 253, 254, 258, 264, 268, 272, 275, 283, 286, 288, 296, 301, 314, 315, 327, 329, 349, 352, 354, 359, 360, 379, 380, 385, 393, 407, 417, 423, 424, 430, 433, 434, 440, 458, 471, 480, 480, 499, 500, 546, 550, 567, 573, 625, 627, 686, 687, 735, 738, 777, 777, 782, 785, 785, 795, 795, 802, 804, 807, 812, 813, 818, 821, 822, 828, 842, 849, 860, 873]}, "dispersion_cm-1": {"(ζ, 0, 0)": {"ζ = 0": [0, 0, 0, 50, 54, 62, 65, 77, 77, 79, 80, 87, 89, 96, 97, 99, 101, "…", 826, 834, 847, 855, 856], "ζ = 1/2*": [33, 43, 50, 54, 64, 65, 71, 71, 77, 79, 82, 84, 86, 93, 94, "…", 826, 839, 848, 853, 857], "ζ = 1": [37, 42, 50, 54, 61, 66, 70, 71, 73, 73, 80, 82, 88, 90, 96, "…", 839, 843, 845, 849, 855]}, "(0, ζ, 0)": {"ζ = 0": [0, 0, 0, 50, 54, 62, 65, 77, 78, 79, 80, 89, 90, 96, 96, 99, 101, "…", 834, 847, 851, 856, 857], "ζ = 1/2*": [24, 37, 50, 54, 63, 66, 67, 71, 73, 78, 79, 81, 90, 91, 93, "…", 836, 845, 852, 853, 856], "ζ = 1": [37, 42, 50, 54, 61, 66, 70, 71, 73, 73, 80, 82, 88, 90, 96, "…", 839, 843, 845, 849, 855]}, "(0, 0, ζ)": {"ζ = 0": [0, 0, 0, 50, 54, 62, 65, 77, 77, 80, 80, 87, 89, 96, 97, 99, 101, "…", 834, 843, 855, 856, 863], "ζ = 1/4*": [24, 31, 52, 53, 54, 66, 66, 73, 78, 79, 83, 89, 89, 90, 93, "…", 828, 843, 843, 869, 870], "ζ = 1/2": [46, 46, 52, 52, 63, 63, 72, 72, 76, 76, 88, 88, 89, 89, 97, 97, 103, 103, 112, 112, 123, 123, 126, 126, 134, 134, 140, 140, 152, 152, "…", 814, 814, 819, 819, 825, 825, 841, 841, 875, 875]}}, "density_of_states": {"bin_width_cm-1": 50, "percent_of_modes": [2, 12, 10, 12, 8, 8, 5, 6, 6, 5, 2, 2, 2, 2, 2, 6, 9, 2]}, "mean_frequency_cm-1": 365, "mean_frequency_by_element_cm-1": {"Ag": 76, "Cu": 200, "As": 318, "O": 457}, "debye_temperature_of_the_mean_frequency_K": 701, "widest_gap_cm-1": 45, "branch_groups": [{"branches": 72, "range_cm-1": [0, 364], "kinetic_energy_percent": {"O": 44, "Cu": 30, "As": 18}}, {"branches": 16, "range_cm-1": [372, 486], "kinetic_energy_percent": {"O": 79, "As": 11}}, {"branches": 2, "range_cm-1": [497, 506], "kinetic_energy_percent": {"O": 91}}, {"branches": 2, "range_cm-1": [543, 555], "kinetic_energy_percent": {"O": 85, "Cu": 12}}, {"branches": 2, "range_cm-1": [565, 577], "kinetic_energy_percent": {"O": 90}}, {"branches": 2, "range_cm-1": [621, 640], "kinetic_energy_percent": {"O": 88}}, {"branches": 2, "range_cm-1": [685, 693], "kinetic_energy_percent": {"O": 86, "As": 13}}, {"branches": 22, "range_cm-1": [732, 876], "kinetic_energy_percent": {"O": 87, "As": 12}}], "zero_point_energy_meV_per_atom": 68.0, "vibrational_free_energy_meV_per_atom": {"50 K": 68, "100 K": 65, "200 K": 54, "298 K": 35, "600 K": -58, "1000 K": -236}, "vibrational_entropy_J_per_K_mol_atoms": {"50 K": 2.1, "100 K": 6.5, "200 K": 14.9, "298 K": 21.7, "600 K": 36.5, "1000 K": 48.5}, "isochoric_heat_capacity_J_per_K_mol_atoms": {"50 K": 4.0, "100 K": 9.0, "200 K": 15.3, "298 K": 18.8, "600 K": 22.9, "1000 K": 24.1}, "isochoric_specific_heat_at_298_K_J_per_g_K": 0.482, "mean_on_site_force_constant_N_per_m": {"Ag": 45, "Cu": 207, "As": 706, "O": 256}, "rms_displacement_along_one_axis_at_298_K_Å": {"Ag": 0.131, "Cu": 0.094, "As": 0.075, "O": 0.103}, "rms_displacement_along_one_axis_at_0_K_Å": {"Ag": 0.049, "Cu": 0.044, "As": 0.036, "O": 0.06}, "rms_displacement_by_axis_at_298_K_Å": {"Ag": {"a": 0.151, "b": 0.12, "c": 0.15}, "Cu": {"a": 0.083, "b": 0.073, "c": 0.126}, "As": {"a": 0.077, "b": 0.066, "c": 0.088}, "O": {"a": 0.093, "b": 0.092, "c": 0.123}}}, "ground_state": {"method": "r²SCAN", "program": "dft", "energy_above_hull_meV_per_atom": 0, "magnetic_order": "antiferromagnetic"}, "notes_on_the_results": {"notes": ["The zone's boundary is listed only where a wave doubles the cell. The softest mode there has 48% of its kinetic energy on Ag, 19% on Cu, 17% on As and 16% on O, and moves the atoms mostly along c. Ag moves furthest.", "The forces are those of its calculated antiferromagnetic order at 0 K.", "The remaining notes are on the crystal's structure and ground state.", "Without a U, the gap in r²SCAN of a compound with moments on an open d shell can be several times too narrow."]}, "run_times": {"this_property": ["r²SCAN single point, 279 runs (spin-polarised): from 75 s (80 atoms, 32 k-points) to 4.8 min (160 atoms, 16 k-points) on 16 vCPUs, summing to 15 h.", "PBEsol+U single point, 4 runs (80 atoms, spin-polarised): from 21 s (12 k-points) to 65 s (48 k-points) on 16 vCPUs (AMD EPYC), summing to 2.7 min.", "PBEsol+U search for the lowest filling of the orbitals (80 atoms, 4 k-points, spin-polarised, light settings): 3.2 min on 16 vCPUs (AMD EPYC).", "PBEsol+U relaxation, 2 runs (80 atoms, spin-polarised): 42 s (24 k-points, 2 steps) and 50 s (12 k-points, 6 steps) on 16 vCPUs (AMD EPYC).", "PBEsol+U single point with band energies, 2 runs (80 atoms, 40 k-points, spin-polarised): 2.2 min (bands at 30 k-points) and 4.5 min (bands at 78 k-points) on 16 vCPUs (AMD EPYC).", "PBEsol+U DFPT permittivity and Born charges with their ground state (80 atoms, 36 k-points, further k-points of its own for the field's response, spin-polarised): 28 min on 16 vCPUs (AMD EPYC).", "phonopy, phonon spectrum and thermal properties from given force constants (40 atoms): 34 s on 4 vCPUs (Intel Xeon).", "phonopy, phonon density of states from given force constants (40 atoms): 9 s on 4 vCPUs (Intel Xeon).", "phonopy, phonon dispersion from given force constants (40 atoms): 3 s on 4 vCPUs (Intel Xeon).", "Together these used 250 vCPU-hours."]}}